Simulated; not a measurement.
{"formula": "Sr2ZnSn2OS6", "space_group": "P-42_1m", "property": "relaxed structure and ground state", "method": {"name": "PBE+D3", "program": "dft", "in_general": "The crystal is relaxed with density functional theory in a plane-wave PAW code, using PBE+D3, with spin. That is PBE, a GGA functional, with the D3(BJ) correction for dispersion forces. DFT starts from a learned potential's guess (PET-MAD or PET-OMat) where that lies near the starting structure, and from the starting structure too where the guess goes far. A few collinear magnetic orders are tried wherever a moment survives, and the relaxation keeps the starting symmetry unless such an order lowers it. All this is at 0 K, for perfectly ordered crystals, without zero-point energy, spin–orbit coupling or a Hubbard U."}, "structure": {"cell": {"a": 9.644, "c": 6.311}, "sites": [["Sr", "4e", 0.1562, 0.6562, 0.491], ["Zn", "2a", 0, 0, 0], ["Sn", "4e", 0.3653, 0.8653, 0.9305], ["O", "2c", 0, 0.5, 0.2147], ["S", "4e", 0.3653, 0.8653, 0.3018], ["S", "8f", 0.0638, 0.1611, 0.2553]], "relaxed_in": "PBE+D3", "starting_structure": "a measured one from the Crystallography Open Database", "before_relaxation": {"space_group": "P-42_1m", "cell": {"a": 9.664, "c": 6.33}, "sites": [["Sr", "4e", 0.1571, 0.6571, 0.4916], ["Zn", "2a", 0, 0, 0], ["Sn", "4e", 0.3664, 0.8664, 0.9294], ["O", "2c", 0, 0.5, 0.2106], ["S", "4e", 0.366, 0.866, 0.296], ["S", "8f", 0.0637, 0.1642, 0.2521]]}}, "values": {"volume_Å3_per_atom": 24.46, "density_g_per_cm3": 3.88, "formation_energy_eV_per_atom": -1.267, "band_gap_eV": 1.92, "least_direct_gap_eV": 1.94, "magnetic_order": "none"}, "measured": ["The calculation began from the structure of COD 1566786 (Cheng et al., Chemical Science, 2022, doi:10.1039/D2SC00099G)."], "notes_on_the_results": {"notes": ["Relaxed Sr₂ZnSn₂OS₆: space group P-42_1m, 24 atoms in the primitive cell, 24.46 Å³ per atom, 3.88 g/cm³", "Neighbours: Sr has 1 O at 2.75 Å and 7 S at 3.09 to 3.14 Å. Zn has 4 S at 2.32 Å [ZnS₄ tetrahedron, angles 92 to 119°]. Sn has 1 O at 2.05 Å and 3 S (1 at 2.34 and 2 at 2.39 Å) [SnOS₃ tetrahedron, angles 97 to 119°]. O has 2 Sn at 2.05 Å (127° apart) and 2 Sr at 2.75 Å. S1 has 1 Sn at 2.34 Å and 3 Sr (1 at 3.09 and 2 at 3.10 Å). S2 has 1 Zn at 2.32 Å, 1 Sn at 2.39 Å (Zn–S–Sn 107°) and 2 Sr at 3.13 and 3.14 Å. The shortest Sn–Sn distance is 3.68 Å, Zn–Sn 3.78 Å and Sr–Sn 3.87 Å.", "Formation energy: −1.267 eV per atom, from fcc Sr (space group Fm-3m), hcp Zn (space group P6_3/mmc), white Sn (space group I4_1/amd; PBE+D3 puts this form 49 meV per atom lower than grey Sn), O₂ molecules and orthorhombic S₈ (space group Fddd).", "Magnetism: no moments survive from a start with parallel spins.", "Band gap (PBE+D3): 1.92 eV, indirect, from M to Γ. The least direct gap is 1.94 eV, at Γ."]}, "run_times": {"this_calculation": ["The learned potential PET-MAD, first guess at the structure, which DFT may not use (24 atoms): 14 s on 4 vCPUs (AMD EPYC).", "PBE+D3 single point, 2 runs (24 atoms): 27 s (16 k-points, spin-polarised) and 31 s (72 k-points) on 4 vCPUs (AMD EPYC).", "PBE+D3 relaxation (24 atoms, 16 k-points, 6 steps): 32 s on 4 vCPUs (AMD EPYC).", "PBE+D3 single point with band energies (24 atoms, 16 k-points, bands at 37 k-points): 12 s on 16 vCPUs (AMD EPYC).", "PBE+D3 single point with band energies (24 atoms, 16 k-points, bands at 13 k-points): 23 s on 4 vCPUs (AMD EPYC).", "s-dftd3, D3 dispersion energies at several volumes (24 atoms): 1 s on 4 vCPUs (AMD EPYC).", "Together these used 12 vCPU-minutes."]}}